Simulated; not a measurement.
{"formula": "PtBi3", "space_group": "Im-3", "property": "Bader charges", "method": {"name": "r²SCAN+rVV10, with Bader's analysis of the density", "program": "our DFT code", "known_error": "In our tests on over 100 crystals, our DFT code's and VASP's mean charges of an element differed by 0.01 e in the median, and by about 0.3 e at most, in perchlorates, where our DFT code's match a calculation with all the electrons."}, "notes": ["A Bader charge is not an oxidation state: in a salt it's usually smaller, and in an alloy it also counts how the atoms share the space.", "Our own script averages the atoms' charges, and gives any maximum of the density on a bond between two like atoms of a non-metal or metalloid to those atoms.", "Electrons between the atoms, as in an electride, count as an atom's unless the density has a maximum there.", "The values leave out spin–orbit coupling."], "values": {"mean_charges_e": {"Pt": -0.85, "Bi": 0.28}, "mean_basin_volumes_Å3": {"Pt": 24.8, "Bi": 31.3}}, "structure": {"cell": {"a": 9.854}, "sites": [["Pt", "8c", 0.25, 0.25, 0.25], ["Bi", "24g", 0, 0.1567, 0.3381]], "relaxed_in": "r²SCAN+rVV10", "starting_structure": "a calculated one, made by putting other elements into a structure from the Materials Project or the Crystallography Open Database and relaxing it with the learned potential PET-OMat"}, "ground_state": {"method": "r²SCAN+rVV10", "program": "our DFT code", "energy_above_hull_meV_per_atom": 56, "magnetic_order": "none"}, "run_times": {"this_property": ["Our DFT code, r²SCAN+rVV10 single point with Bader charges (16 atoms, 6×6×6 k-mesh): 13 s on 16 vCPUs (AMD EPYC)."]}}